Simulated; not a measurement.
{"formula": "NiSnBi", "space_group": "R-3m", "property": "Bader charges", "method": {"name": "r²SCAN+rVV10, with Bader's analysis of the density", "program": "our DFT code", "known_error": "In our tests on over 100 crystals, our DFT code's and VASP's mean charges of an element differed by 0.01 e in the median, and by about 0.3 e at most, in perchlorates, where our DFT code's match a calculation with all the electrons."}, "notes": ["A Bader charge is not an oxidation state: in a salt it's usually smaller, and in an alloy it also counts how the atoms share the space.", "Our own script averages the atoms' charges, and gives any maximum of the density on a bond between two like atoms of a non-metal or metalloid to those atoms.", "Electrons between the atoms, as in an electride, count as an atom's unless the density has a maximum there.", "The values leave out spin–orbit coupling."], "values": {"mean_charges_e": {"Ni": -0.47, "Sn": 0.35, "Bi": 0.12}, "mean_basin_volumes_Å3": {"Ni": 15.5, "Sn": 21.2, "Bi": 31.7}}, "structure": {"cell": {"a": 4.229, "c": 26.486}, "sites": [["Ni", "6c", 0, 0, 0.2314], ["Sn", "6c", 0, 0, 0.1307], ["Bi", "6c", 0, 0, 0.3862]], "relaxed_in": "r²SCAN+rVV10", "starting_structure": "a calculated one from the Alexandria database"}, "ground_state": {"method": "r²SCAN+rVV10", "program": "our DFT code", "energy_above_hull_meV_per_atom": 101, "magnetic_order": "none"}, "run_times": {"this_property": ["Our DFT code, r²SCAN+rVV10 single point with Bader charges (6 atoms, 722 k-points): 35 s on 4 vCPUs (Intel Xeon)."]}}